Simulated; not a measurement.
{"formula": "Ir2CuInB", "space_group": "P4/mmm", "property": "plasma frequency and Fermi velocity", "method": {"name": "r²SCAN", "program": "The DFT code and BoltzTraP2 26.3.1", "known_error": "In our tests on 28 metals, its plasma frequencies missed the measured ones by 13% in the median and were mostly too high, most of all in the magnets Fe and FeSn, at 1.7 and 2.6 times the measured."}, "notes": ["BoltzTraP2 interpolated the bands from 270 irreducible k-points. The sums over the Fermi surface are at 300 K, without spin–orbit coupling. The plasma frequency is Drude's, unscreened. All electrons are taken to have one mean free path λ, which isn't calculated. Correlations that make electrons heavier are left out."], "values": {"plasma_frequency_eV": 4.64, "rms_fermi_velocity_1e5_m_per_s": 7.9, "resistivity_times_mean_free_path_1e-16_ohm_m2": 18.8, "lowest_plasma_frequency_eV": 3.83, "highest_plasma_frequency_eV": 5.94, "resistivity_times_mean_free_path_along_best_axis_1e-16_ohm_m2": 12.0, "resistivity_times_mean_free_path_along_worst_axis_1e-16_ohm_m2": 26.4}, "structure": {"cell": {"a": 4.119, "c": 4.062}, "sites": [["Ir", "2e", 0, 0.5, 0.5], ["Cu", "1a", 0, 0, 0], ["In", "1c", 0.5, 0.5, 0], ["B", "1b", 0, 0, 0.5]], "relaxed_in": "r²SCAN", "starting_structure": "a calculated one from the Alexandria database"}, "ground_state": {"method": "r²SCAN", "program": "dft", "energy_above_hull_meV_per_atom": 88, "magnetic_order": "none"}, "notes_on_the_results": {"notes": ["The plasma frequency is 3.83 eV in the ab plane and 5.94 along c, with a root mean square of 4.64. On their own k-mesh, these sums have 0.18 states per eV and atom at the Fermi level.", "The resistivity times λ is 26.4 × 10⁻¹⁶ Ω m² in the ab plane and 12.0 along c, with a harmonic mean of 18.8."]}, "run_times": {"this_property": ["r²SCAN single point with band energies, 3 runs (5 atoms, 640 k-points): from 6 s (bands at 112 k-points) to 16 s (bands at 320 k-points) on 4 vCPUs (AMD EPYC), summing to 30 s.", "BoltzTraP2, band interpolation and Boltzmann transport, 2 runs (5 atoms, 3 bands): 7 s (270 irreducible k-points) and 8 s (112 irreducible k-points) on 4 vCPUs (Intel Xeon).", "Together these used 3.0 vCPU-minutes."]}}